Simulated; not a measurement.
{"formula": "CdSn3I6Br2", "space_group": "C2/m", "property": "orbital make-up of the electronic states", "method": {"name": "r²SCAN+rVV10, with Löwdin's projections of the states", "program": "our DFT code", "known_error": "In our tests on 61 crystals, our DFT code and VASP agreed within 0.05 eV on a centre and 1 point on a share nine times in ten, but another choice of orbitals often changes a share by 10 to 60% of itself, and typically moves a centre by 0.1 eV, or by 0.3 for an early metal's d and 0.7 for a metal's p."}, "notes": ["Our DFT code projects the states on free atoms' orbitals, made orthogonal by Löwdin's method, and our own script averages over energy, so counts and shares are approximate.", "A shell's centre is the mean energy of the middle 80% of its filled states, over all its element's atoms, and its marks are the means around their 10% and 90% points. Its count includes its share of the bonds, so a formally empty shell has one too.", "In our tests against measurement (in arXiv:1505.05245 and arXiv:2007.11150), r²SCAN put the d states of Zn and Cd 1.6 to 3.2 eV too high.", "Energies are from the valence-band top, and states are counted down to −17 eV. A shell may have gaps between its marks, so its centre is a mean and needn't be a level. Weight in a distant band can pull a mark far out, and the centre too.", "The shares of the highest filled and the lowest empty state are means over any states that are degenerate with them. Those within 0.3 eV can differ, since a flatter band nearby can outweigh that state.", "The rest of the states lies in shells that aren't named, such as most elements' outer s, or in no orbital, as between the atoms. Most metals' empty p shells aren't projected on, so their neighbours' counts and shares take in part of that weight.", "These states are calculated without spin–orbit coupling, which would split Br 4p, I 5p and Sn 5p.", "The remaining notes are on the crystal's structure and ground state.", "The gap of a halide in r²SCAN+rVV10 is typically 25 to 35% too narrow, by our tests."], "values": {"filled_shells": {"Cd 4d": {"electrons_per_atom": 10.0, "centre_eV": -8.62, "lower_mark_eV": -8.7, "upper_mark_eV": -8.6}, "Sn 5s": {"electrons_per_atom": 2.0, "centre_eV": -5.59, "lower_mark_eV": -8.1, "upper_mark_eV": -0.5}, "Sn 5p": {"electrons_per_atom": 1.6, "centre_eV": null, "lower_mark_eV": null, "upper_mark_eV": -2.0}, "I 5p": {"electrons_per_atom": 5.3, "centre_eV": -2.21, "lower_mark_eV": -4.2, "upper_mark_eV": -0.9}, "Br 4p": {"electrons_per_atom": 5.4, "centre_eV": -2.75, "lower_mark_eV": -4.7, "upper_mark_eV": -1.4}}, "shares_within_0.3_eV_of_the_valence_band_top_percent": {"I 5p": 56, "Sn 5s": 26, "Br 4p": 13, "Sn 5p": 3, "the rest": 2}, "shares_within_0.3_eV_of_the_conduction_band_bottom_percent": {"Sn 5p": 46, "I 5p": 15, "Br 4p": 2, "the rest": 36}, "shares_of_the_highest_filled_state_percent": {"I 5p": 53, "Sn 5s": 29, "Br 4p": 15, "Sn 5p": 2, "the rest": 2}, "shares_of_the_lowest_empty_state_percent": {"Sn 5p": 51, "I 5p": 15, "the rest": 34}}, "structure": {"cell": {"a": 15.146, "b": 8.701, "c": 7, "beta": 94.39}, "sites": [["Cd", "2a", 0, 0, 0], ["Sn", "2d", 0, 0.5, 0.5], ["Sn", "4e", 0.25, 0.25, 0], ["I", "4i", 0.148, 0, 0.7422], ["I", "8j", 0.0877, 0.2454, 0.2535], ["Br", "4i", 0.3321, 0, 0.249]], "relaxed_in": "r²SCAN+rVV10", "starting_structure": "a calculated one from the Alexandria database"}, "ground_state": {"method": "r²SCAN+rVV10", "program": "our DFT code", "energy_above_hull_meV_per_atom": 55, "magnetic_order": "none"}, "notes_on_the_results": {"notes": ["Part of Sn 5p lies far down, among the s bands, which pull its lower mark down to −12.7 eV, and can pull its centre too, which comes out at −4.19 eV, so neither is given as a value."]}, "run_times": {"this_property": ["Our DFT code, r²SCAN+rVV10 single point with density of states (12 atoms, 4×4×4 k-mesh, 8×8×8 k-mesh for the density of states): 83 s on 16 vCPUs (Intel Xeon)."]}}